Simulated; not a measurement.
{"formula": "LaRhIrSi2", "space_group": "I-4m2", "property": "Bader charges", "method": {"name": "r²SCAN, with Bader's analysis of the density", "program": "our DFT code", "known_error": "In our tests on over 100 crystals, our DFT code's and VASP's mean charges of an element differed by 0.01 e in the median, and by about 0.3 e at most, in perchlorates, where our DFT code's match a calculation with all the electrons."}, "notes": ["A Bader charge is not an oxidation state: in a salt it's usually smaller, and in an alloy it also counts how the atoms share the space.", "Our own script averages the atoms' charges, and gives any maximum of the density on a bond between two like atoms of a non-metal or metalloid to those atoms.", "Electrons between the atoms, as in an electride, count as an atom's unless the density has a maximum there.", "The values leave out spin–orbit coupling."], "values": {"mean_charges_e": {"La": 1.57, "Rh": -0.87, "Ir": -1.58, "Si": 0.44}, "mean_basin_volumes_Å3": {"La": 20.1, "Rh": 18.4, "Ir": 22.1, "Si": 13.8}}, "structure": {"cell": {"a": 4.121, "c": 10.39}, "sites": [["La", "2a", 0, 0, 0], ["Rh", "2c", 0, 0.5, 0.25], ["Ir", "2d", 0, 0.5, 0.75], ["Si", "4e", 0, 0, 0.3698]], "relaxed_in": "r²SCAN", "starting_structure": "a calculated one from the Alexandria database"}, "ground_state": {"method": "r²SCAN", "program": "our DFT code", "energy_above_hull_meV_per_atom": 0, "magnetic_order": "none"}, "run_times": {"this_property": ["Our DFT code, r²SCAN single point with Bader charges (5 atoms, 972 k-points): 24 s on 4 vCPUs (AMD EPYC)."]}}